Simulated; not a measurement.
{"formula": "Sc9Ga3O2", "space_group": "P-3m1", "property": "relaxed structure and formation energy", "method": {"name": "r²SCAN", "program": "dft", "known_error": "On alloys and other crystals with few anions or none in our tests, it missed measured formation enthalpies by 0.05 eV per atom and volumes by 1.5% on average. Its competing phases and elements may have used one too. Put on one zero, their energies agreed within 0.13 meV per atom in nine of ten, but about one magnetic run in fifty ended in another state."}, "notes": ["A learned potential took the relaxation's first steps, and DFT finished it. No distortion of lower symmetry was looked for, except any that an order of spins or orbitals brings, so the crystal may be unstable against one.", "The hull is built from a list of measured and predicted phases of these elements, in the same method. Most of those were relaxed by a learned potential and then loosely by DFT, which in a few left the potential's cell as it was.", "In our tests the cohesive energies of 22 transition metals missed by 0.4 eV per atom on average, and a compound carries its elements' errors in proportion.", "The states at the Fermi level are averaged over about 0.1 eV.", "A label such as Sc1 counts that element's sites, in the structure's order.", "The formation energy is relative to hcp Sc (ferromagnetic in r²SCAN, unlike the real metal; the moments lower it by about 40 meV per atom), α-Ga and O₂ molecules.", "Our list of phases has no other structure of this formula, so none was compared.", "r²SCAN can give a metal moments that are too large, or that the real one lacks, and can choose the wrong order."], "values": {"formation_energy_eV_per_atom": -1.264, "energy_above_hull_meV_per_atom": 23, "cohesive_energy_eV_per_atom": 4.87, "band_gap_eV": 0.0, "states_at_fermi_level_per_eV_per_atom": 0.51, "unenhanced_sommerfeld_coefficient_mJ_per_K2_per_mol_of_atoms": 1.21, "density_g_per_cm3": 4.31, "volume_Å3_per_atom": 17.78, "magnetic_order": "ferromagnetic", "kind_of_order_is_decided_in_this_method": true, "net_moment_μB_per_formula_unit": 3.53, "dimensions_of_bonding": 3, "is_polar": false, "nearest_neighbours_Å": {"Sc–O": 2.16, "Sc–Ga": 3.08}, "neighbours": {"Sc1": "2 O at 2.16 Å (180° apart), 8 Sc (4 at 3.08 and 4 at 3.09 Å) and 4 Ga at 3.08 Å", "Sc2": "1 O at 2.21 Å, 8 Sc at 3.06 to 3.10 Å and 4 Ga (3 at 3.08 and 1 at 3.09 Å)", "Ga1": "12 Sc at 3.08 Å [cuboctahedron]", "Ga2": "12 Sc (9 at 3.08 and 3 at 3.09 Å) [cuboctahedron]", "O": "6 Sc (3 at 2.16 and 3 at 2.21 Å) [OSc₆ octahedron]"}, "lowest_mixture_of_other_formulas": [{"formula": "Sc3GaO", "space_group": "Pm-3m", "share_of_atoms": 0.714, "formation_energy_eV_per_atom": -1.639, "structure_is_from": "OQMD"}, {"formula": "Sc2Ga", "space_group": "P6_3/mmc", "share_of_atoms": 0.214, "formation_energy_eV_per_atom": -0.543, "structure_is_by_analogy": true}, {"formula": "Sc", "share_of_atoms": 0.071}], "energy_above_that_mixture_meV_per_atom": 23}, "structure": {"cell": {"a": 6.168, "c": 7.554}, "sites": [["Sc", "3e", 0.5, 0, 0], ["Sc", "6i", 0.1656, 0.8344, 0.3342], ["Ga", "1a", 0, 0, 0], ["Ga", "2d", "1/3", "2/3", 0.6666], ["O", "2d", "1/3", "2/3", 0.163]], "relaxed_in": "r²SCAN", "before_relaxation": {"source": "a calculated one from the Alexandria database", "space_group": "P-3m1", "cell": {"a": 6.195, "c": 7.598}, "sites": [["Sc", "3e", 0.5, 0, 0], ["Sc", "6i", 0.1668, 0.8332, 0.3333], ["Ga", "1a", 0, 0, 0], ["Ga", "2d", "1/3", "2/3", 0.6667], ["O", "2d", "1/3", "2/3", 0.1624]]}}, "notes_on_the_results": {"notes": ["The relaxed crystal is itself among the listed phases, one from Alexandria."]}, "run_times": {"relaxation_and_ground_state": ["The learned potential PET-MAD, first guess at the structure, which DFT may not use (14 atoms): 10 s on 4 vCPUs (Intel Xeon).", "r²SCAN single point, 13 runs: from 10 s (14 atoms, 144 k-points, spin-polarised, light settings) to 2.0 min (28 atoms, 243 k-points, spin-polarised) on 4 vCPUs, summing to 12 min.", "r²SCAN single point, 5 runs (spin-polarised, light settings): from 9 s (14 atoms, 144 k-points) to 59 s (28 atoms, 72 k-points) on 16 vCPUs, summing to 2.5 min.", "r²SCAN relaxation (14 atoms, 144 k-points, spin-polarised, 5 steps): 52 s on 4 vCPUs (AMD EPYC 7R13).", "r²SCAN single point (28 atoms, 72 k-points, spin-polarised, light settings): 1.8 min on 4 vCPUs (Intel Xeon 6975P-C).", "r²SCAN single point with band energies (14 atoms, 486 k-points, bands at 117 k-points, spin-polarised): 4 s on one H100 GPU.", "Together these used 1.7 vCPU-hours and 4 s of an H100."]}}